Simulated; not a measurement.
{"material": "amorphous Fe₆₄Ni₁₈B₁₀Ta₈", "nominal_atomic_percent": {"B": 10.0, "Fe": 64.0, "Ni": 18.0, "Ta": 8.0}, "how_its_cells_were_made": "The learned potential PET-OMat-S 1.0 cooled 4 melts of about 100 atoms (starting temperature 4000 to 4400 K) at 110 to 120 K/ps, with its pressure corrected to DFT's, to 45% of their starting temperature, and then to 300 K in a few ps. VASP, in r²SCAN at one k-point, with collinear spin from a ferromagnetic start, then relaxed each glass's atoms and volume at 0 K. So fast a quench leaves more disorder than a real glass has, and the composition may really crystallise or unmix.", "cell": "Number 2 of 4. One cell's values scatter about the glass's.", "atoms_in_the_cell": {"B": 10, "Fe": 64, "Ni": 18, "Ta": 8}, "structure": {"method": "A learned potential's quench, relaxed in r²SCAN by VASP.", "cubic_cell_side_angstrom": 10.498, "positions_angstrom": {"B": [[4.29, 8.51, 3.3], [7.22, 7.42, 3.77], [0.73, 5.94, 10.32], [6.46, 7.27, 5.44], [7.3, 2.64, 7.54], [4.72, 2.51, 1.01], [8.58, 1.13, 0.5], [5.7, 10.14, 0.15], [6.04, 0.3, 5.22], [5.11, 8.04, 6.24]], "Fe": [[5.75, 2.43, 8.97], [7.61, 5.91, 10.32], [4.17, 0.23, 1.66], [1.53, 7.57, 0.82], [4.43, 10.06, 6.36], [8.86, 4.06, 3.67], [2.13, 3.39, 3.5], [3.93, 8.77, 10.44], [6.38, 3.03, 2.59], [4.56, 6.03, 5.89], [10.17, 0.3, 1.98], [9.2, 6.81, 3.51], [4.25, 4.49, 1.81], [2.49, 2.33, 1.19], [4.06, 10.43, 4.03], [0.11, 3.11, 2.12], [9.0, 8.95, 8.02], [5.96, 8.94, 4.47], [4.11, 2.25, 3.08], [2.36, 3.71, 7.76], [4.01, 1.01, 10.01], [9.85, 5.58, 1.49], [2.69, 1.77, 5.22], [10.41, 1.89, 0.1], [1.34, 7.21, 3.59], [9.59, 7.24, 10.05], [5.97, 3.83, 6.46], [7.53, 10.05, 1.17], [3.31, 7.99, 5.09], [7.15, 4.52, 8.53], [5.19, 6.39, 0.01], [2.45, 9.1, 2.56], [7.46, 2.43, 5.03], [3.61, 7.02, 1.91], [9.96, 5.93, 5.56], [0.9, 8.2, 8.93], [10.29, 10.04, 6.39], [1.24, 1.41, 6.93], [2.83, 6.17, 9.83], [8.38, 3.51, 1.02], [10.37, 9.33, 4.07], [1.84, 0.9, 2.99], [0.84, 3.62, 5.81], [8.4, 1.66, 2.7], [7.59, 0.3, 9.14], [1.25, 3.94, 10.11], [7.36, 5.45, 4.99], [6.3, 0.63, 3.2], [4.63, 7.82, 8.29], [6.53, 6.58, 7.39], [8.39, 2.51, 9.32], [6.75, 9.15, 6.97], [1.88, 5.13, 1.57], [8.81, 6.51, 7.77], [0.75, 7.89, 6.16], [8.91, 1.34, 7.1], [9.5, 4.67, 9.66], [3.59, 3.57, 9.98], [3.94, 1.88, 7.49], [8.14, 0.02, 5.23], [8.12, 9.26, 3.26], [1.92, 9.99, 5.16], [8.06, 7.62, 1.49], [5.79, 8.6, 1.83]], "Ni": [[6.04, 4.03, 0.22], [8.44, 7.99, 5.56], [10.47, 0.36, 8.7], [10.26, 8.41, 1.92], [1.93, 5.78, 5.66], [1.97, 1.71, 9.2], [6.38, 1.04, 7.01], [5.05, 2.01, 5.17], [5.26, 6.74, 3.7], [0.54, 5.01, 3.68], [0.07, 2.91, 8.26], [3.17, 5.52, 3.74], [5.2, 10.16, 8.64], [9.46, 9.56, 10.39], [5.28, 4.31, 4.15], [3.52, 3.88, 5.75], [2.68, 7.09, 7.45], [6.49, 1.58, 0.63]], "Ta": [[6.96, 5.51, 2.3], [0.7, 5.64, 7.95], [10.31, 1.61, 4.64], [4.53, 4.99, 8.21], [6.94, 8.33, 9.61], [1.6, 10.22, 0.31], [2.49, 9.81, 7.87], [8.9, 4.03, 6.72]]}}, "density": {"method": "The volume that VASP's r²SCAN gave after the learned potential's quench.", "known_error": "Against 31 measured amorphous metals it was 3% high on average, and its root-mean-square error in a change was 9%.", "g_per_cm3": 8.88}}